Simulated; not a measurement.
{"step": "TiCl4* + AlI3* → AlClI3* + TiCl3*", "face": "γ-TiAl(110)", "about": "Part of a network of reactions for the thermal atomic layer deposition of TiAl on itself. The slab was cut from the crystal at rev-vdW-DF2's lattice (a = 2.808, c = 4.064 Å), and is 8.4 Å thick, with its lowest 57% of atoms held and Al outermost. Its indices are those of the usual four-atom cell, whose a is √2 times that one. In rev-vdW-DF2 it had the lowest surface energy, by only 1 to 3%, of 8 endings of 5 low-index faces that aren't polar, each in its smallest cell, at chemical potentials midway between those of the film's equilibria with its two neighbouring solids. In rev-vdW-DF2's tests of this slab with Cl, CO and an adatom, a finer k-mesh than the energies' moved an energy of adsorption by up to 0.02 eV (1.3%), a wider cell (where the site was the same) by 0.02 eV (1.4%), and more held layers by 0.09 eV (6.0%), where the percentages are of those energies' mean size. The film is taken to be this form of the crystal, though it may grow in another, or be amorphous. The clean slab has no moment in rev-vdW-DF2, but r²SCAN+rVV10 has a magnetic state that is 5 meV an atom lower, which isn't used.", "method": "Plane-wave PAW DFT in our DFT code. rev-vdW-DF2 made the structures and vibrations, from starts that learned potentials proposed, and r²SCAN+rVV10, optB88-vdW and RPBE are single points on those structures. optB88-vdW is close kin to rev-vdW-DF2, so their agreement shows little, and RPBE has no dispersion, so it binds large fragments too weakly. A star marks what is adsorbed. Each fragment is alone in its cell on a clean face, where a film that grows is crowded and rough. Energies are electronic, with no zero-point energy unless they say so. The slab is Al48Ti36, with its lowest 48 atoms held, in a cell of 1.37 nm² by 27.5 Å, with a dipole correction. Its k-mesh is 2×2 shifted for structures and 3×3 for energies, which are extrapolated from a Gaussian smearing of 0.2 eV. Each energy had a search for lower electronic states. rev-vdW-DF2's also tested for a magnet, and the other methods have spin only where it found one. Reactants and products are each at their lowest found, and apart, from runs that aren't among those timed here. For a metal complex that any cycle doses, a whole silane, H2, O2, O3 and N2O, that is only among the forms in which it lands from the gas.", "search": "The learned potential PET-MAD began 36 scans and 80 guesses with the bonds half made, and refined the lowest.", "known_errors": ["Against 9 binding energies of H, O and small molecules on Ru, Rh and Ir, derived from measurements, the mean absolute error was 0.33 eV (29% of the mean size) in rev-vdW-DF2, 0.49 (43%) in r²SCAN+rVV10, 0.33 (29%) in optB88-vdW and 0.29 (25%) in RPBE. In rev-vdW-DF2, all of them were too strong. RPBE's error is mostly that of NH₃ and two alkanes, which it binds too weakly or not at all. In rev-vdW-DF2, 7 differences between them of over 0.2 eV (0.61 on average) were 25% off, and 100% had the right sign. So rev-vdW-DF2 missed our pass mark (0.2 eV and 25%, with differences under 50% off and 85% right in sign). Trends between faces are barely tested. No measured case had a halogen, a precursor or a large ligand, or was on Mo or a compound.", "In all 26 whole reactions that were checked against tabulated enthalpies (of metal halides, carbonyls and RuO₄), all four methods put the way from the gaseous precursor to the film too far uphill, by a mean 1.6 to 1.9 eV a molecule (47% to 57% of the mean size). Their spread doesn't show this error, and how it's shared among the steps is unknown.", "A random 162 steps were searched again on PET-MAD alone, about three times as hard and from another seed. In rev-vdW-DF2 its top was over 0.1 eV lower (about 14% of a typical barrier) in 24, and that much higher in 11. Only 10 of the lower ones were converged saddles that lead to the products, and those were at most 0.5 eV lower.", "As a test of the program alone, VASP made r²SCAN+rVV10 single points on the same structures for 1099 steps of smaller fragments without spin. Its barriers differed from our DFT code's by a mean 0.004 eV (0.6% of their mean size), and by at most 0.03."], "outcome": "Its barrier is unknown, which doesn't show that the step is slow. The search with the potential found no path from these reactants to these products.", "notes": ["AlI3* has no energy, as it relaxed to AlI2* + I*."], "doubts": ["Some of these results are doubtful; see the notes after them."], "notes_on_the_results": {"doubts": ["AlClI3* is 0.14 eV higher in rev-vdW-DF2 in the lowest pose found with no bond past the usual limit.", "TiCl3* has a moment, but r²SCAN+rVV10 would make the whole slab a magnet. So that method ran without spin, and its energy includes rev-vdW-DF2's change with spin, of -0.01 eV.", "TiCl3* has a moment in RPBE that differs from rev-vdW-DF2's by over 2 μB, so that energy may include the slab's own magnetism."]}, "run_times": ["a search for a fragment's poses with the learned potential PET-MAD (89 atoms): 2,151 s on 16 vCPUs (Intel Xeon).", "a search for a step's saddles with the learned potential PET-MAD (93 atoms): 1,293 s on 16 vCPUs (AMD EPYC)."]}